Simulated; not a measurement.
{"formula": "Sc6Ge2SiS3", "space_group": "C2/m", "property": "Bader charges", "method": {"name": "r²SCAN, with Bader's analysis of the density", "program": "our DFT code", "known_error": "In our tests on over 100 crystals, our DFT code's and VASP's mean charges of an element differed by 0.01 e in the median, and by about 0.3 e at most, in perchlorates, where our DFT code's match a calculation with all the electrons."}, "notes": ["A Bader charge is not an oxidation state: in a salt it's usually smaller, and in an alloy it also counts how the atoms share the space.", "Our own script averages the atoms' charges, and gives any maximum of the density on a bond between two like atoms of a non-metal or metalloid to those atoms.", "Electrons between the atoms, as in an electride, count as an atom's unless the density has a maximum there."], "values": {"mean_charges_e": {"Sc": 1.63, "Ge": -1.77, "Si": -1.8, "S": -1.48}, "mean_basin_volumes_Å3": {"Sc": 11.1, "Ge": 29.2, "Si": 29.1, "S": 26.2}}, "structure": {"cell": {"a": 16.652, "b": 3.77, "c": 7.66, "beta": 104.53}, "sites": [["Sc", "4i", 0.1666, 0, 0.5831], ["Sc", "4i", 0.1659, 0, 0.0827], ["Sc", "4i", 0.4998, 0, 0.2485], ["Ge", "4i", 0.3334, 0, 0.6671], ["Si", "2a", 0, 0, 0], ["S", "2c", 0, 0, 0.5], ["S", "4i", 0.3333, 0, 0.1668]], "relaxed_in": "r²SCAN", "starting_structure": "a calculated one from the Alexandria database"}, "ground_state": {"method": "r²SCAN", "program": "our DFT code", "energy_above_hull_meV_per_atom": 53, "magnetic_order": "none"}, "run_times": {"this_property": ["Our DFT code, r²SCAN single point with Bader charges (12 atoms, 450 k-points): 10 s on 16 vCPUs (AMD EPYC)."]}}